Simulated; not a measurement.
{"property": "binding of a point defect to a dislocation", "host": "Si", "host_structure": "diamond-cubic", "dislocation": "90° Shockley partial", "burgers_vector": "1/6⟨112⟩, 2.22 Å long", "line": "⟨110⟩", "glide_plane": "{111}", "form": "glide set, with the single-period reconstruction, which in r²SCAN lies 0.06 eV/Å above the lowest form found", "defect": "W in place of Si", "series": ["Substitutes for Si, and its vacancy, at the 90° Shockley partial (single period) in Si, by defect", "W in place of Si at the dislocations of Si, by dislocation", "Substitutional W at the 90° Shockley partial (single period) in diamond-cubic elements, by host"], "definition": "The defect's energy in the perfect crystal less that at its best place found at the core, each over the same cell without it, so that a positive value means attraction. The defect is defined by the atoms added and removed, and may take any shape. The main value has the Fermi level at the middle of each method's own gap, and on each side the charge that HSE06 makes stable there, among those found. The cores' own bands keep their filling.", "cell": "A periodic cell of 576 atoms, 15.4 Å long along the line, has two straight dislocations of opposite sign, joined by a ribbon of intrinsic stacking fault. Each lies 19 Å from the nearest other, and the cell was strained to cancel its mean stress, except along the line. One dislocation takes the defect.", "method": "Plane-wave PAW DFT in our DFT code, at 0 K, with no vibrations or spin–orbit coupling. Every run has a cutoff of 330 eV (the middle of its fade, and below the program's default for many elements) and Gaussian smearing of 0.01 eV. r²SCAN relaxed the structures, at its own lattice. The values in HSE06 and a dielectric-dependent r²SCAN hybrid (8.5% exact exchange, which is 1/ε∞ in r²SCAN) are single points on those. Each supercell's energy follows our DFT code's search for lower electronic states, magnetic ones included. The reference is a perfect supercell of 576 atoms with the same length along the line. Forces are under 0.02 eV/Å, at the k-point (¼, ¼, ¼). Charged cells have Kumagai and Oba's correction, with r²SCAN's static permittivity (a mean of 11.7), and the two cells are aligned by the potential at the atoms farthest from the cores. A charge counts only where our own test finds its carriers bound to the defect, and not spread through the cell or along a core. A carrier that only a hybrid's own relaxation would trap is missed.", "search": "At the core the learned potential PET-MAD made 64 relaxations, from unlike sites and from random leaps. At each charge of the main search another learned potential relaxed 44 starts. DFT relaxed 22 structures: the lowest of those and some sites picked for their strain or bonding, and at other charges its own lowest and some with a bond opened. The perfect crystal was searched likewise, with 13 in DFT.", "known_errors": "This kind of calculation missed its small check against measurements. In Si, r²SCAN binds neutral O 44% and neutral B 90% more strongly than measured, and neutral Au 53% more weakly, though measurements average over sites. A weaker check of sites, mostly against images of nitride alloys, passed with 9 of 10: in eight cases in GaN, AlN and diamond (four from one experiment) r²SCAN puts the solute on the observed side of the core, as its size alone would, and in GaN it picks the dislocation that gathers more Al, but not the one that gathers more Mg. Binding energies in other hosts, and the charge levels, are unchecked. In 15 repeats, a cell with 1.8 times the atoms changed r²SCAN's binding by 0.025 eV (3%) on average, and by up to 0.08 eV (20%) for a charged dopant in GaAs. In 5, a longer line changed it by 0.016 eV (1%) on average. In 29 random cases, two searches from different seeds, one twice as wide and neither with exchanges of atoms, gave main values within 0.05 eV in 25. For a vacancy and an interstitial in SiC they differed by 0.6 and 0.7 eV (19 and 66%). In 6 cases the energy at some charge differed by over 0.1 eV, so the other charges and the levels are less sure. On 67 bindings in 14 semiconductors, r²SCAN in VASP differed by 0.024 eV (2%) on average, and at most by 0.18 eV (43%), for Cu in InP. That leaves out five in which VASP ended in another spin state, and those in which it gave no value. In 58 tests of r²SCAN, PBEsol and RPBE on small cells, these settings gave forces within 0.5% of those at 600 eV with the default cores.", "doubts": ["Some of these results are doubtful; see the notes after them."], "charge": {"at_the_core": 0, "in_the_perfect_crystal": 0}, "binding_energy_eV": {"r²SCAN": 1.22, "HSE06": 1.22, "dielectric-dependent r²SCAN hybrid": 1.14}, "agreement": "All find attraction. They span 0.08 eV, or 7% of their mean size.", "by_charge": {"+2": {"r²SCAN at the core": "7 Si at 2.38–2.83 Å, 0.0 μB, but not stable while the clean core is neutral, so the core itself may hold these carriers", "r²SCAN in the perfect crystal": "9 Si at 2.40–2.87 Å, 0.0 μB, and metastable, as freeing carriers to a band gains 0.95 eV"}, "+1": {"r²SCAN at the core": "5 Si at 2.34–2.66 Å, 1.0 μB", "r²SCAN in the perfect crystal": "9 Si at 2.41–2.91 Å, 1.0 μB, and metastable, as freeing carriers to a band gains 0.79 eV"}, "0": {"r²SCAN at the core": "5 Si at 2.31–2.65 Å, 0.0 μB", "r²SCAN in the perfect crystal": "4 Si at 2.44 Å, 2.0 μB", "binding_eV": {"r²SCAN": 1.22, "HSE06": 1.22}}, "−1": {"r²SCAN at the core": "5 Si at 2.32–2.66 Å, 1.0 μB", "r²SCAN in the perfect crystal": "4 Si at 2.41 Å, 1.0 μB", "binding_eV": {"r²SCAN": 1.57, "HSE06": 1.69}}, "−2": {"r²SCAN at the core": "6 Si at 2.34–2.74 Å, 0.0 μB, but not stable while the clean core is neutral, so the core itself may hold these carriers", "r²SCAN in the perfect crystal": "4 Si at 2.39 Å, 0.0 μB, and metastable, as freeing carriers to a band gains 0.25 eV"}}, "charge_levels": {"about": "Transitions between the charges that count, in eV above the perfect crystal's valence edge, so with no shallow, hydrogen-like ones. HSE06 has only the charges that r²SCAN makes stable in or near its gap, at the core or in the crystal. The core's are given only within the window in which the clean core stays neutral, as judged by the clean array's bands and by opening a bond to trap two carriers.", "r²SCAN": {"crystal's_gap": 0.77, "in_the_perfect_crystal": "none found", "window": [0.08, 0.59], "at_the_core": {"0/−1": 0.44}, "binding_eV_with_the_Fermi_level_at_the_window's_ends": [1.22, 1.37]}, "HSE06": {"crystal's_gap": 1.15, "in_the_perfect_crystal": {"0/−1": 1.11}, "window": [0.1, 0.98], "at_the_core": {"+1/0": 0.18, "0/−1": 0.63}, "binding_eV_with_the_Fermi_level_at_the_window's_ends": [1.3, 1.57]}}, "by_place": {"about": "r²SCAN's binding at each unlike place that it relaxed, with the charge 0 there and in the perfect crystal. ", "columns": ["x from the core's middle (Å)", "y", "the clean site's volume (% over the crystal's)", "nearest atoms", "binding (eV)"], "rows": [[-1.6, 0.4, 1.1, "5 Si at 2.31–2.65 Å, with 0 μB, for 2 in the crystal", 1.22], [1.8, 0.4, 0.8, "5 Si at 2.32–2.64 Å, with 0 μB, for 2 in the crystal", 1.14], [0.4, -1.0, -1.2, "7 Si at 2.40–2.80 Å, with 0 μB, for 2 in the crystal", 1.02], [0.6, 0.6, -1.2, "9 Si at 2.47–3.06 Å, with 0 μB, for 2 in the crystal", 0.9], [0.6, 3.4, 6.3, "4 Si at 2.44–2.51 Å", 0.28], [-8.3, 9.9, 0.0, "4 Si at 2.44–2.45 Å", 0.01, "between the dislocations"], [-0.3, -3.1, -6.1, "6 Si at 2.33–2.82 Å, with 0 μB, for 2 in the crystal", -0.12]]}, "structures_in_r²SCAN": {"about": "Of the main states. Atoms are given in Å from the guest, with z along the line, and at the core y normal to {111}. The crystal's nearest neighbours are 2.36 Å apart. A Löwdin charge depends on its basis, and suits only a comparison of the two places.", "clean_core": {"period_ang": 3.85, "in_7.70_ang_of_line": {"rings_of_3_4_5_or_7_atoms": {"5": 2, "7": 6}, "atoms_without_their_four_usual_neighbours": {}}, "shortest_and_longest_bonds_ang": {"Si–Si": [2.31, 2.45]}, "least_and_greatest_bond_angle_deg": [97, 134]}, "at_the_core": {"ang_from_the_core's_middle": 1.6, "side": "level with its middle", "clean_site's_Voronoi_volume_percent_over_the_crystal's": 1.1, "clean_site's_neighbours": {"Si": 4}, "electron's_potential_energy_at_the_clean_site_over_the_far_atoms'_eV": -0.16, "nearest_atoms": "5 Si at 2.31–2.65 Å", "ang_off_its_site": 0.5, "host_atoms_that_moved_over_0.3_bonds": 0, "Lowdin_charge_e": 0.31, "moment_added_to_the_cell_muB": 0.0, "atoms": ["W 0.00 0.00 0.00", "Si 0.10 -1.03 2.07", "Si 0.73 -0.90 -2.15", "Si -0.05 2.42 0.33", "Si -2.49 -0.76 0.18", "Si 2.47 -0.82 0.51", "Si 0.11 -3.15 -1.62", "Si -1.24 3.14 -1.64", "Si 2.26 3.13 0.39", "Si -0.45 0.01 -3.92", "Si 0.12 -3.34 2.27", "Si -0.71 0.03 3.99", "Si 3.87 0.01 -1.26", "Si -3.73 0.06 -1.69", "Si -1.27 3.20 2.22", "Si 1.10 -4.05 0.29"]}, "in_the_perfect_crystal": {"nearest_atoms": "4 Si at 2.44 Å", "ang_off_its_site": 0.0, "host_atoms_that_moved_over_0.3_bonds": 0, "Lowdin_charge_e": 0.45, "moment_added_to_the_cell_muB": 2.0, "guest's_Hirshfeld_moment_muB": 1.46, "relaxation_volume_from_the_cell's_pressure_ang3": 6.2, "atoms": ["W 0.00 0.00 0.00", "Si 1.15 -0.82 -1.99", "Si 1.15 -0.82 1.99", "Si 0.00 2.44 0.00", "Si -2.30 -0.81 0.00", "Si -0.01 0.00 3.87", "Si -0.01 0.00 -3.87", "Si -1.12 3.16 1.94", "Si 3.36 0.00 1.93", "Si 2.24 3.16 0.00", "Si -3.36 0.00 1.94", "Si -3.36 0.00 -1.94", "Si -1.12 3.16 -1.94", "Si -2.23 -3.17 0.00", "Si 1.12 -3.17 1.93", "Si 1.12 -3.17 -1.93", "Si 3.36 0.00 -1.93"]}}, "notes_on_the_results": {"doubts": ["With the guest replaced by Si again, the dislocation relaxed up to 0.42 eV below the clean cell in r²SCAN. In every method such a fall is taken off the binding of each state whose core has changed in that way, which the main one's hasn't. A state that is only about halfway there is unsure by the whole fall, and a level includes any difference between its two charges' falls."]}, "run_times": ["r²SCAN relaxation of the host alone in the dipole's cell, with a search for lower electronic states, in our DFT code (576 atoms): 340 s on 32 vCPUs (AMD EPYC).", "a search of a defect's sites and shapes, with the learned potential PET-MAD, 2 runs (576 atoms): 308 to 410 s each on 16 vCPUs (AMD EPYC).", "r²SCAN relaxation of the defect in the dipole's cell, with a search for lower electronic states, in our DFT code, 22 runs (576 atoms): 45 to 142 s each on one H100.", "relaxations with a learned potential, and not DFT, 10 runs (576 atoms): 5 to 12 s each on one shared H100.", "r²SCAN relaxation of the host after the guest has left, in the dipole's cell, with a search for lower electronic states, in our DFT code, 2 runs (576 atoms): 29 s each on one H100.", "HSE06 single point of the defect in the dipole's cell, with a search for lower electronic states, in our DFT code, 4 runs (576 atoms): 67 to 92 s each on one H100.", "HSE06 single point of the host alone in the dipole's cell, with a search for lower electronic states, in our DFT code (576 atoms): 47 s on one H200.", "r²SCAN relaxation of carriers that the clean core traps, in the dipole's cell, with a search for lower electronic states, in our DFT code, 2 runs (576 atoms): 328 to 1,663 s each on 32 vCPUs (AMD EPYC).", "dielectric-dependent r²SCAN hybrid single point of the defect in the dipole's cell, with a search for lower electronic states, in our DFT code (576 atoms): 154 s on one H100.", "dielectric-dependent r²SCAN hybrid single point of the host alone in the dipole's cell, with a search for lower electronic states, in our DFT code (576 atoms): 59 s on one H200.", "r²SCAN relaxation of the host alone in the perfect supercell, with a search for lower electronic states, in our DFT code (576 atoms): 321 s on 32 vCPUs (AMD EPYC).", "r²SCAN relaxation of the defect in the perfect supercell, with a search for lower electronic states, in our DFT code, 13 runs (576 atoms): 43 to 161 s each on one H100.", "HSE06 single point of the defect in the perfect supercell, with a search for lower electronic states, in our DFT code, 3 runs (576 atoms): 59 to 161 s each on one H100.", "HSE06 single point of the host alone in the perfect supercell, with a search for lower electronic states, in our DFT code (576 atoms): 47 s on one H100.", "dielectric-dependent r²SCAN hybrid single point of the defect in the perfect supercell, with a search for lower electronic states, in our DFT code (576 atoms): 68 s on one H100.", "dielectric-dependent r²SCAN hybrid single point of the host alone in the perfect supercell, with a search for lower electronic states, in our DFT code (576 atoms): 56 s on one H200."]}